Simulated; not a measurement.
{"defect": "a vacancy of O", "place": "4.6 Å into the amorphous Al₂O₃ from interface 1, the upper cation-terminated (001) face of InP under Al₂O₃", "stack": "Al₂O₃ on In-terminated InP(001)", "series": ["the O vacancy in a stack of Al₂O₃ on In-terminated InP(001), by its depth at interface 1, the upper cation-terminated (001) face of InP under Al₂O₃"], "model": "The clean cell has 262 atoms and is 11.8 × 11.8 Å in the plane. It repeats 19 Å of InP and 13 Å of amorphous Al₂O₃, with no vacuum. The cell is a periodic stack of 19 Å of InP(001), at its own r²SCAN lattice in the plane, and 13 Å of amorphous Al₂O₃, of about 3.2 g/cm³. The channel's two faces have 34 In–O and 2 In–H bonds. The film has just enough oxygen to close every shell. The learned potentials NEP89 and PET-MAD melted the film and cooled it over about 140 ps, with restraints that kept the faces' chosen bonds, the layers and a small dipole, and kept it from crystallising. It was chosen from several such quenches for a clean gap and a weak field in the channel, in r²SCAN, as Al₂O₃ on cation-terminated In₀.₅Ga₀.₅As(001), whose elements were then changed. r²SCAN made and undid 12 defects in it, to let it settle, and relaxed its atoms and its period. A real interface has many local structures, and this is only one model. The disorder of so small a cell leaves a built-in field of about 0.5 V/nm in the film, in HSE06, which shifts its levels with depth.", "method": "Plane-wave PAW DFT in our DFT code, with waves that fade out about a cutoff of 510 eV and end at 561, the one k-point (¼, ¼, ¼) and 0.01 eV of Gaussian smearing. The meta-GGA r²SCAN and the screened hybrid HSE06 each relaxed all the atoms, at a fixed lattice. The learned potential PET-MAD, which knows no charge, relaxed 54 starts near this site and proposed 17 forms. Rough neutral single points, and then the relaxed states' orbitals, suggested which charges could be stable with the Fermi level between about -1.5 and 2.9 eV on HSE06's scale below. No charge past ±4 was tried, nor past ±2 in a cell that differs from the clean one only by an O atom or an added H. r²SCAN relaxed the likeliest forms, and some that were built by rule, with the charge +2, +1 or 0. In each charge that it held, it also relaxed any new form among the lowest two that another learned potential found from those forms and 32 or more distortions. That search had two rounds, whose starts and forms are counted together, repeats included. The second had more and other distortions, and handed up to twice as many forms to r²SCAN. HSE06 relaxed the lowest of them and further starts, with the charge +2, +1 or 0. Each charge's lowest state was then solved again, in every functional, with a free spin and a search for lower electronic states. A charge counts only if it stays at the defect. Its periodic images are removed by this study's own solution of Komsa and Pasquarello's model, with a Gaussian charge and a fitted dipole between layers of calculated permittivity, lined up at the far atoms. As a check, HSE06 relaxed each state again in a cell of twice the area, without that search. A layer's band edges are calculated apart, in the same functional on a k-mesh, and lined up by the potential at its inner atoms. They are the bulk material's, and lack a thin layer's confinement, though a monolayer's are those of the lone sheet. A crystal's have r²SCAN's shift from spin–orbit coupling, which nothing else has, and a glass's lie in the tails of its bands. No energy has vibrations or temperature.", "known_errors": "Against 10 measured levels of dangling bonds at Si and SiC under SiO₂, HSE06 was 0.58 eV off on average (28% of the gap). That failed our check, as it did no better between like cases than predicting no change. On Si its +1/0 levels were on average 0.31 eV too low (28%), and its 0/−1 levels 0.13 eV too high (12%). On SiC those of a C adatom over a second-layer C, which may not be the measured centre, were 2.01 eV too high (62%). Against 46 measured levels of main-group defects in bulk crystals, placed in the middle of such stacks' channels, HSE06 gave a value for 43, and was 0.13 eV off on average (7% of the gap). That missed our marks, but beat predicting no change between like cases. Against 24 measured levels of transition metals placed likewise, HSE06 was 0.18 eV off on average (13% of the gap). That passed our check. Against 9 measured levels in insulators, which are less surely assigned, HSE06 gave a value for 7, and was 0.54 eV off on average (8% of the insulator's calculated gap), mostly too low. That missed our marks, but beat predicting no change between like cases. Against 36 measured valence offsets at insulators, HSE06 was 0.73 eV off on average (36% of their size), mostly too low. That missed our marks, but beat predicting no change between like cases. HSE06's isotropic hyperfine couplings were a median of 22% from 9 measured ones. That missed our marks, but beat predicting no change between like cases. This stack's HSE06 barrier for electrons from the valence edge of InP into amorphous Al₂O₃, as a mean over its interfaces, is 0.16 eV (4%) over the median of 2 laboratories' measurements, which span 0.6 eV. A 4×4 k-mesh moved r²SCAN's formation energies of seven defects by up to 0.03 eV (about 1%) in a stack on Si that is 12 Å wide, and a Si vacancy's by 0.18 eV (about 5%) in one of 11 Å. The search for forms had one round unless the method says two, and it can miss a lower one, above all in a glass. After one round, a harder search put some charge over 0.1 eV lower in r²SCAN in 18 of 70 random defects, by 0.55 eV on average (19% of those formation energies) and up to 1.3. After two, a third round did so in 8 of 50 others, by 0.47 eV on average (23% of those formation energies) and up to 1.0. A state with fewer than two unpaired electrons had our DFT code's light search for lower electronic states, and its standard one lowered none of 180 such states. In 139 defects, VASP's r²SCAN levels on the same structures differed by 0.02 eV on average (0.8% of the first layer's HSE06 gap).", "notes": ["In a cell of twice the area, charge +2 and +1 didn't stay at the defect or gave no result, so it may be bound only by the small cell.", "No vacancy was annealed. An ionic glass can close up around an ionised one, so charge +2 may reach lower forms, which would raise its levels. In two bulk cells of amorphous IGZO, anneals gained 0.5 to 0.9 eV, though much of that may have been the glass's own ageing.", "The defect may have further levels in its own layer's wider gap, since a charge whose orbital lies in the bands of InP can't be kept on it here.", "At a level outside the gap of InP, one of the two charges would in time give its carrier to those bands. It stays at the defect here, since this thin cell's gap is wider or its own atoms hold it."], "conventions": "Edges, levels and orbitals count from each functional's own valence edge of InP, where that layer comes nearest to the defect. A formation energy has the Fermi level there, and exchanges atoms with O₂ molecules. Atoms keep their numbers in the clean stack. The near atoms' places count from the defect's centre, with z across the layers. Each is at its periodic image nearest that, so a bond may cross the cell's edge. An IAO charge is an atom's charge in our DFT code's intrinsic atomic orbitals. A distortion includes any shift of whole layers against each other, which so small a cell can exaggerate.", "the_site_in_the_clean_stack_in_HSE06": {"atoms": [{"atom": "O159", "bonds_angstrom": ["Al 1.730", "Al 1.890", "Al 1.907"], "bond_angles_degrees": [100.6, 126.8, 128.5]}], "distances_between_its_neighbours_angstrom": [2.92, 3.25, 3.26]}, "band_edges_eV": {"HSE06": {"InP": {"valence": 0.0, "conduction": 1.32}, "amorphous Al₂O₃": {"valence": -1.51, "conduction": 3.93}}, "HISS": {"InP": {"valence": 0.0, "conduction": 1.7}, "amorphous Al₂O₃": {"valence": -1.96, "conduction": 4.54}}, "TASK": {"InP": {"valence": 0.0, "conduction": 1.78}, "amorphous Al₂O₃": {"valence": -1.03, "conduction": 5.09}}, "r²SCAN": {"InP": {"valence": 0.0, "conduction": 1.0}, "amorphous Al₂O₃": {"valence": -0.95, "conduction": 3.43}}, "G₀W₀ from HSE06, in the bulk crystal, on HSE06's scale, with no like correction to the defect's levels": {"known_error": "G₀W₀'s edges aren't shown to be better than the hybrids'. It has no vertex terms or vibrations, its gap of Si is 1.41 eV, or 26% over the 1.12 measured at room temperature, and a start from r²SCAN made seven crystals' gaps 6 to 15% narrower.", "InP": {"valence": -0.57, "conduction": 0.9}}}, "lowest held charges as the Fermi level rises through the gap of InP": {"HSE06": ["+2"], "HISS": ["+2"], "TASK": ["+2"], "r²SCAN": ["+2"]}, "charge_transition_levels": [{"charges": "+2/+1", "against InP": {"over the conduction edge": ["HSE06", "HISS", "TASK"]}, "in_HSE06": {"both_charges_can_be_the_lowest": false, "note": "The two charges differ in their bonds, so the distortion and any relaxation energy include that rebonding, which may have a barrier.", "from the edges of InP, eV": {"under_conduction": -1.5}, "from the edges of amorphous Al₂O₃, eV": {"over_valence": 4.33, "under_conduction": 1.11}, "at the fixed atoms of charge +1": {"vertical_level_eV": 0.36, "relaxation_energy_eV": 2.46}}}, {"charges": "+2/0", "eV": {"HSE06": 2.67, "HISS": 3.13, "TASK": 2.76}, "against InP": {"over the conduction edge": ["HSE06", "HISS", "TASK", "r²SCAN"]}, "in_HSE06": {"both_charges_can_be_the_lowest": true, "note": "The two charges differ in their bonds, so the distortion and any relaxation energy include that rebonding, which may have a barrier.", "from the edges of InP, eV": {"over_valence": 2.67, "under_conduction": -1.35}, "from the edges of amorphous Al₂O₃, eV": {"over_valence": 4.18, "under_conduction": 1.26}}}, {"charges": "+1/0", "eV": {"HSE06": 2.53, "HISS": 3.07, "TASK": 2.57}, "against InP": {"over the conduction edge": ["HSE06", "HISS", "TASK"]}, "in_HSE06": {"both_charges_can_be_the_lowest": false, "note": "The two charges differ in their bonds, so the distortion and any relaxation energy include that rebonding, which may have a barrier.", "from the edges of InP, eV": {"over_valence": 2.53, "under_conduction": -1.21}, "from the edges of amorphous Al₂O₃, eV": {"over_valence": 4.03, "under_conduction": 1.4}, "at the fixed atoms of charge 0": {"vertical_level_eV": 0.39, "relaxation_energy_eV": 2.13}}}], "U = E(q+1) + E(q−1) − 2E(q), in eV, by q": {"+1": {"HSE06": -0.3}}, "charge_states": [{"charge": "+2", "in_HSE06": {"net_spin_moment_mu_B": 0, "atoms": [{"atom": "Al226", "bonds_angstrom": {"O239": 1.674, "O141": 1.775, "O146": 1.858, "O186": 1.869}, "bond_angles_degrees": [87.2, 87.9, 101.6, 102.4, 126.2, 140.4], "iao_charge": 1.35, "iao_charge_in_the_clean_stack": 1.35}, {"atom": "Al188", "bonds_angstrom": {"O231": 1.758, "O256": 1.764, "O200": 1.804, "O109": 1.807}, "bond_angles_degrees": [87.1, 95.2, 101.7, 115.6, 121.1, 137.2], "iao_charge": 1.36, "iao_charge_in_the_clean_stack": 1.28}, {"atom": "Al233", "bonds_angstrom": {"O250": 1.77, "O164": 1.776, "O256": 1.78, "O149": 1.834}, "bond_angles_degrees": [99.8, 103.1, 110.3, 112.2, 112.8, 117.0], "iao_charge": 1.39, "iao_charge_in_the_clean_stack": 1.32}, {"atom": "Al130", "bonds_angstrom": {"O139": 1.767, "O229": 1.799, "O176": 1.807, "O167": 1.954, "O150": 1.982}, "iao_charge": 1.36, "iao_charge_in_the_clean_stack": 1.35}, {"atom": "O182", "bonds_angstrom": {"Al147": 1.684, "Al241": 1.689}, "bond_angles_degrees": [152.5], "iao_charge": -0.94}, {"atom": "Al172", "bonds_angstrom": {"O254": 1.715, "O183": 1.777, "O216": 1.822, "O214": 1.832}, "bond_angles_degrees": [96.5, 100.4, 110.2, 112.2, 115.2, 119.5], "iao_charge": 1.41, "iao_charge_in_the_clean_stack": 1.36}, {"atom": "O186", "bonds_angstrom": {"Al247": 1.751, "Al166": 1.769, "Al226": 1.869}, "bond_angles_degrees": [90.6, 110.5, 145.5], "iao_charge": -0.9}, {"atom": "O203", "bonds_angstrom": {"Al147": 1.753, "Al163": 1.876, "Al223": 1.911}, "bond_angles_degrees": [96.4, 127.6, 135.3], "iao_charge": -0.91}], "distances_across_the_defect_angstrom": {"Al188–Al233": 3.39, "Al226–Al188": 3.95, "Al226–Al233": 3.96}, "new_bonds_angstrom": {"Al130–O150": 1.98, "O186–Al226": 1.87}, "broken_bonds_angstrom": {"Al130–O182": 3.41, "Al172–O186": 3.27, "Al188–O203": 2.71, "O239–Al247": 3.27, "Al241–O256": 3.37}, "largest_move_of_a_host_atom_angstrom": {"within 5 Å": 1.1, "beyond": 1.03}, "included_correction_for_periodic_images_eV": 0.22, "near_atoms_angstrom": {"O256": [-0.7, 0.11, -1.3], "Al233": [-2.08, 0.08, -0.17], "Al188": [0.78, 0.94, -1.78], "O239": [-0.18, -1.04, 1.9], "Al226": [1.23, -1.61, 1.2], "O200": [2.13, -0.59], "O203": [0.18, 2.54, 0.33], "O164": [-1.99, 1.39, 1.03], "O141": [1.36, -2.42, -0.38], "Al223": [-0.56, 2.01, 2.01], "O250": [-2.43, -1.55, 0.44], "Al163": [1.97, 2.17, 0.75], "Al246": [-0.68, -1.01, -2.83], "O133": [1.23, 1.79, 2.3], "O209": [-1.32, -2.36, -1.83], "O146": [3.03, -1.19, 1.05], "O109": [0.46, 0.33, -3.46], "O231": [0.76, 2.64, -2.23], "Al147": [-0.44, 3.34, -1.1], "O149": [-3.47, 0.69, -1.2], "O182": [-1.99, 3.08, -1.69], "O186": [1.74, -2.98, 2.36], "Al241": [-3.21, 2.1], "Al166": [3.44, -2.68, 2.0], "Al247": [0.48, -4.19, 2.47], "O139": [-4.42, 2.98, 0.46], "O167": [-4.81, 2.76, -1.93], "O214": [4.58, -2.96, 3.28], "Al130": [-5.04, 4.21, -0.64], "O216": [3.01, -1.96, 5.67], "Al172": [3.79, -3.4, 4.87], "O229": [-4.1, 5.75, -0.63], "O176": [5.38, 4.48, -1.76], "O150": [5.32, 4.88, 0.53], "O183": [2.87, -4.9, 4.7], "O254": [5.21, -3.98, 5.64]}}, "higher_forms_without_the_electronic_search": {"r²SCAN": [{"eV_higher": 0.28, "net_spin_moment_mu_B": 0, "new_bonds_angstrom": {"Al130–O150": 1.99, "O132–Al244": 2.04, "O146–Al245": 2.11, "O186–Al226": 1.89, "O219–Al226": 1.82}, "broken_bonds_angstrom": {"Al130–O182": 3.38, "O141–Al226": 3.03, "Al188–O203": 2.8, "Al193–O219": 2.9, "O239–Al247": 2.95, "Al241–O256": 3.34}}]}}, {"charge": "+1", "formation_energy_eV": {"HSE06": 3.71, "HISS": 3.7}, "in_HSE06": {"net_spin_moment_mu_B": 1, "atoms": [{"atom": "Al226", "bonds_angstrom": {"O239": 1.764, "O141": 1.803, "O146": 1.891}, "bond_angles_degrees": [84.4, 110.9, 114.8], "iao_charge": 0.99, "iao_charge_in_the_clean_stack": 1.35}, {"atom": "Al188", "bonds_angstrom": {"O231": 1.759, "O256": 1.767, "O200": 1.805, "O109": 1.822}, "bond_angles_degrees": [85.1, 95.5, 101.6, 121.1, 121.9, 131.0], "iao_charge": 1.34, "iao_charge_in_the_clean_stack": 1.28}, {"atom": "Al233", "bonds_angstrom": {"O164": 1.768, "O256": 1.777, "O250": 1.784, "O149": 1.835}, "bond_angles_degrees": [99.0, 100.2, 111.5, 112.3, 115.2, 117.0], "iao_charge": 1.35, "iao_charge_in_the_clean_stack": 1.32}, {"atom": "Al130", "bonds_angstrom": {"O139": 1.773, "O229": 1.792, "O176": 1.81, "O167": 1.954, "O150": 1.962}, "iao_charge": 1.36, "iao_charge_in_the_clean_stack": 1.35}, {"atom": "O182", "bonds_angstrom": {"Al241": 1.691, "Al147": 1.691}, "bond_angles_degrees": [152.8], "iao_charge": -0.94}, {"atom": "O203", "bonds_angstrom": {"Al147": 1.757, "Al163": 1.874, "Al223": 1.899}, "bond_angles_degrees": [96.1, 128.0, 133.6], "iao_charge": -0.91}, {"atom": "Al241", "bonds_angstrom": {"O182": 1.691, "O108": 1.77, "O167": 1.784, "O149": 1.844}, "bond_angles_degrees": [90.8, 103.7, 109.7, 110.2, 118.8, 119.2], "iao_charge": 1.33, "iao_charge_in_the_clean_stack": 1.29}, {"atom": "O256", "bonds_angstrom": {"Al188": 1.767, "Al233": 1.777, "Al246": 1.874}, "bond_angles_degrees": [95.0, 122.0, 143.0], "iao_charge_in_the_clean_stack": -0.87}], "distances_across_the_defect_angstrom": {"Al188–Al233": 3.36, "Al226–Al188": 3.51, "Al226–Al233": 3.54}, "new_bonds_angstrom": {"Al130–O150": 1.96}, "broken_bonds_angstrom": {"Al130–O182": 3.4, "Al188–O203": 2.58, "Al241–O256": 3.28}, "largest_move_of_a_host_atom_angstrom": {"within 5 Å": 0.97, "beyond": 1.05}, "hirshfeld_spins": {"Al226": 0.48}, "hyperfine_couplings_MHz": [{"atom": "Al226", "isotope": "Al-27", "isotropic": 1125.3, "principal_values": [1085.0, 1085.4, 1205.6]}, {"atom": "O239", "isotope": "O-17", "isotropic": -69.7, "principal_values": [-85.1, -62.4, -61.5]}, {"atom": "O256", "isotope": "O-17", "isotropic": -36.0, "principal_values": [-45.8, -31.2, -31.1]}, {"atom": "O200", "isotope": "O-17", "isotropic": -35.3, "principal_values": [-45.1, -30.5, -30.4]}], "localised_orbitals": [{"eV": 1.12, "spin": "up", "filling": 1.0, "share_on_the_near_atoms": 0.92}], "included_correction_for_periodic_images_eV": 0.07, "near_atoms_angstrom": {"O256": [-0.76, 0.19, -1.36], "Al226": [1.01, -1.18, 0.94], "Al233": [-2.09, 0.11, -0.18], "Al188": [0.73, 1.06, -1.74], "O200": [2.16, 1.0, -0.65], "O203": [0.19, 2.54], "O164": [-2.01, 1.43, 0.99], "O141": [1.3, -0.42], "O250": [-2.27, -1.52, 0.52], "Al223": [-0.54, 1.97, 1.96], "O239": [0.19, -1.98, 2.28], "Al246": [-0.68, -0.93, -2.86], "Al163": [1.98, 2.25, 0.76], "O133": [1.25, 1.8, 2.3], "O209": [-1.37, -2.28, -1.87], "O146": [2.9, -1.16, 1.07], "O109": [0.49, 0.42, -3.43], "O231": [0.71, 2.76, -2.21], "Al147": [-0.45, 3.47, -1.04], "O149": [-3.47, 0.72, -1.22], "O182": [-1.99, 3.18, -1.66], "Al241": [-3.18, 2.17, -2.32], "O139": [-4.43, 3.0, 0.45], "O108": [-3.23, 1.95, -4.08], "O167": [-4.8, -1.94], "Al130": [-5.04, 4.26, -0.64], "O229": [-4.11, 5.79, -0.62], "O176": [5.37, 4.54, -1.75], "O150": [5.32, 4.89, 0.53]}}}, {"charge": "0", "formation_energy_eV": {"HSE06": 6.24, "HISS": 6.77, "r²SCAN": 6.55}, "in_HSE06": {"net_spin_moment_mu_B": 0, "atoms": [{"atom": "Al226", "bonds_angstrom": {"O239": 1.813, "O141": 1.824, "O146": 2.054}, "bond_angles_degrees": [80.1, 103.5, 108.2], "iao_charge": 0.8, "iao_charge_in_the_clean_stack": 1.35}, {"atom": "Al188", "bonds_angstrom": {"O200": 1.833, "O231": 1.846, "O256": 1.913, "O109": 1.925, "O203": 2.158}, "iao_charge": 1.11, "iao_charge_in_the_clean_stack": 1.28}, {"atom": "Al233", "bonds_angstrom": {"O250": 1.772, "O164": 1.797, "O149": 1.853, "O256": 1.861}, "bond_angles_degrees": [80.6, 96.4, 105.1, 106.1, 112.4, 140.7], "iao_charge": 1.24, "iao_charge_in_the_clean_stack": 1.32}], "distances_across_the_defect_angstrom": {"Al226–Al188": 3.03, "Al188–Al233": 3.04, "Al226–Al233": 3.14}, "largest_move_of_a_host_atom_angstrom": {"within 5 Å": 0.24, "beyond": 0.07}, "localised_orbitals": [{"eV": 0.92, "spin": "both", "filling": 1.0, "share_on_the_near_atoms": 0.92, "largest_shares": {"Al188": 0.12, "Al233": 0.08, "O200": 0.06}}], "included_correction_for_periodic_images_eV": 0.0, "near_atoms_angstrom": {"Al226": [0.81, -1.09, 0.64], "Al188": [0.56, 1.13, -1.41], "Al233": [-2.0, 0.04, -0.18], "O256": [-1.27, 0.73, -1.75], "O203": [2.51, 0.19], "O200": [2.24, 1.23, -0.67], "O164": [-2.03, 1.42, 0.97], "O141": [1.31, -2.42, -0.51], "Al223": [-0.56, 1.97, 1.91], "O250": [-2.31, -1.51, 0.62], "O209": [-1.25, -1.98, -1.61], "O239": [0.18, -1.87, 2.15], "Al246": [-0.7, -0.85, -2.87], "O133": [1.23, 1.82, 2.22], "O146": [2.85, -1.07, 0.93], "Al163": [2.04, 0.75], "O109": [0.65, 0.34, -3.16], "O231": [0.58, 2.79, -2.22], "O149": [-3.57, 0.48, -1.07]}}, "change of HSE06's formation energy in a cell of twice the area, eV": 0.01}], "to_add_to_HSE06's_formation_energies_eV": {"with O from amorphous Al₂O₃ that is in equilibrium with the element Al": -5.0}, "charges_tried_and_not_held": {"r²SCAN": {"+1": "an electron lay in the stack's own empty states, wholly or in part"}}, "agreement_of_the_functionals": {"formation_energies_of_one_sign": "3 of 3"}, "run_times": ["r²SCAN relaxation in our DFT code (262 atoms): 101 s on 16 vCPUs (AMD EPYC).", "search of the defect's forms with the learned potential PET-MAD, 2 runs (261 atoms): 256 to 317 s each on 16 vCPUs (AMD EPYC).", "r²SCAN single point with a search for lower states in our DFT code (262 atoms): 168 s on 16 vCPUs (AMD EPYC).", "r²SCAN rough single points on the proposed forms in our DFT code, 5 runs (261 atoms): 46 to 285 s each on 16 vCPUs (AMD EPYC 9755, Intel Xeon 6975P-C).", "r²SCAN relaxation in our DFT code, 18 runs (261 to 262 atoms): 15 to 30 s each on one H100.", "relaxations with a learned potential, and not DFT, 4 runs (261 atoms): 9 to 16 s each on one shared H100.", "r²SCAN single point with a search for lower states in our DFT code, 2 runs (261 atoms): 14 to 20 s each on one H100.", "HSE06 relaxation in our DFT code (262 atoms): 233 s on 32 vCPUs (AMD EPYC).", "HSE06 single point with a search for lower states in our DFT code (262 atoms): 54 s on one H200.", "HSE06 relaxation in our DFT code, 6 runs (261 to 523 atoms): 20 to 128 s each on one H100.", "HSE06 single point with a search for lower states in our DFT code, 5 runs (261 atoms): 45 to 63 s each on one H100.", "HISS single point with a search for lower states in our DFT code, 3 runs (261 atoms): 65 to 67 s each on one H100.", "HISS single point with a search for lower states in our DFT code (262 atoms): 61 s on one H200.", "TASK single point with a search for lower states in our DFT code, 3 runs (261 atoms): 16 to 25 s each on one H100.", "TASK single point with a search for lower states in our DFT code (262 atoms): 163 s on 16 vCPUs (AMD EPYC).", "HSE06 relaxation in our DFT code (524 atoms): 54 s on one H200."]}